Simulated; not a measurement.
{"formula": "HfMo2Be9", "space_group": "R-3m", "property": "optical response and colour of a metal", "method": {"name": "r²SCAN", "program": "dft", "known_error": "In our tests on 21 metals, its reflectance near 633 nm missed the measured one by 4 percentage points in the median, but by 19 to 28 in copper, TiN and AuAl₂, and in an earlier test by 38 in VN."}, "notes": ["The spectrum is that of independent particles, without local fields or spin–orbit coupling. The free electrons' damping isn't calculated, but taken as 0.1 eV. The transitions between bands are smeared by 0.1 eV, and their lifetimes, which would smooth peaks and dips, are left out.", "A reflectance is a flat surface's at normal incidence, and the colour is that of its mirror reflection in daylight. They and ε are means over polarisations. The film is free-standing and has that mean ε, and the sunlight is AM1.5G. The sphere is far smaller than the wavelength, and a value for a range is a mean over photon energy.", "The lowest plasmon is taken as the first energy at which ε₁ rises through zero with an ε₂ under 2, or under 5 if that zero is sharp. The strongest peak of energy loss can lie far higher. Over 8 eV ε₁ often grazes zero, so the plasmon can be many eV wide, and another zero could have counted. Its energy hasn't been tested against measurement."], "values": {"unscreened_plasma_energy_of_free_electrons_eV": 2.21, "least_unscreened_plasma_energy_over_polarisations_eV": 2.14, "polarisation_of_plasmon_and_onset": "none, as they are those of the mean ε", "lowest_plasmon_eV": 20.49, "interband_onset_eV": null, "reflectance_percent": {"450 nm": 56, "550 nm": 58, "633 nm": 60, "650 nm": 60}, "permittivity_at_633_nm": {"ε1": 1.4, "ε2": 31}, "interband_ε2": {"0.5 eV": 62, "0.75 eV": 50, "1 eV": 40, "1.25 eV": 39, "1.5 eV": 40, "2 eV": 30, "3 eV": 20, "5 eV": 7.8}, "colour_CIELAB": {"L*": 81, "a*": 1, "b*": 2, "C*": 2}, "sunlight_absorbed_by_an_opaque_piece_percent": 40, "daylight_through_a_10_nm_film_percent": 16, "width_of_hyperbolic_range_eV": 0.0, "absorption_of_a_small_sphere_in_water_um2_per_um3": {"400 to 700 nm": 11, "700 to 1350 nm": 3.3}, "mean_interband_ε2_from_800_to_2500_nm": 44}, "structure": {"cell": {"a": 4.472, "c": 21.117}, "sites": [["Hf", "3a", 0, 0, 0], ["Mo", "6c", 0, 0, 0.1449], ["Be", "3b", 0, 0, 0.5], ["Be", "6c", 0, 0, 0.3341], ["Be", "18h", 0.1645, 0.8355, 0.2497]], "relaxed_in": "r²SCAN", "starting_structure": "a calculated one from the Open Quantum Materials Database"}, "ground_state": {"method": "r²SCAN", "program": "dft", "energy_above_hull_meV_per_atom": 0, "magnetic_order": "none"}, "notes_on_the_results": {"notes": ["The free electrons' plasma energy is 2.21 eV (2.2 across c and 2.1 along c). The mean ε₁ first rises through zero at 0.21 eV, but with an ε₂ of 149 that is too damped to count as a plasmon. The lowest zero that is sharp, or has little loss, is the plasmon at 20.49 eV.", "The mean ε₂ of the transitions between bands is already over 1 at 0.3 eV, the lowest energy that is looked at, so no onset is given. A clear window, in which it stays under 1 just above the plasmon, is looked for only where the plasmon lies under 5 eV.", "At 633 nm, by axis, ε is 3.7 + 33i across c and −3.3 + 27i along c.", "The absorption of a small sphere of it in water has no strong, clear peak between 0.5 and 5 eV, but rises to 68 μm² per μm³ by 5 eV. The sphere's plasmon needs ε₁ near −3.5 and a small ε₂.", "From 1.42 eV to 2.30 eV, ε₁ is negative for one polarisation and positive for another, and that is the widest of several such stretches. But to count as hyperbolic it has to be larger in size than ε₂ in both, and no such range is 0.05 eV wide. Within that stretch it comes nearest at 1.64 eV, where ε is 9.7 + 35i across c and −9.5 + 35i along c."]}, "run_times": {"this_property": ["r²SCAN single point with independent-particle optics (12 atoms, 500 k-points, 94 bands, k·p interpolation between the k-points): 71 s on 4 vCPUs (Intel Xeon)."]}}